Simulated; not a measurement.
{"formula": "Mg(HSO4)2·H2O", "space_group": "P2_1/c", "property": "electric field gradients and quadrupole couplings", "method": {"name": "r²SCAN+rVV10", "program": "dft", "known_error": "In our tests on 74 crystals, 83 quadrupole couplings of various elements lay typically 10% from the measured ones, and within 25% four times in five, though small ones can be far off."}, "notes": ["The gradients are for atoms at rest. Vzz is the tensor's principal value of largest size. A coupling is the size of eQVzz/h, for the isotope's tabulated quadrupole moment Q (Stone, IAEA, INDC(NDS)-0833, 2021). A site's number counts its element's sites in the structure's order.", "Our tests had no ²H. Where water or a CH₃, NH₃ or NH₄ group turns, a measured coupling is an average, and can be far smaller.", "The remaining notes are on the crystal's structure and ground state.", "The gap in r²SCAN+rVV10 is typically 20 to 30% too narrow, by our tests."], "caution": "Some of these results are doubtful; see the notes after them.", "structure": {"cell": {"a": 8.505, "b": 4.923, "c": 15.893, "beta": 110.31}, "sites": [["Mg", "4e", 0.2425, 0.2467, 0.4896], ["H", "4e", 0.1548, 0.0647, 0.235], ["H", "4e", 0.1943, 0.6108, 0.2466], ["H", "4e", 0.3076, 0.718, 0.8265], ["H", "4e", 0.4172, 0.7351, 0.7256], ["S", "4e", 0.001, 0.7448, 0.3879], ["S", "4e", 0.4711, 0.7409, 0.6036], ["O", "4e", 0.0424, 0.0306, 0.4054], ["O", "4e", 0.0922, 0.2413, 0.2166], ["O", "4e", 0.1168, 0.1405, 0.0725], ["O", "4e", 0.1493, 0.5732, 0.4064], ["O", "4e", 0.2603, 0.7228, 0.7612], ["O", "4e", 0.3208, 0.5953, 0.0657], ["O", "4e", 0.3813, 0.1438, 0.4102], ["O", "4e", 0.4449, 0.0433, 0.0759], ["O", "4e", 0.4807, 0.2493, 0.7928]], "relaxed_in": "r²SCAN+rVV10", "starting_structure": "a measured one from the Crystallography Open Database"}, "values": {"sites": {"Mg": {"Vzz_1e21_V_per_m2": -0.183, "asymmetry": 0.44, "Vzz_axis": "at 42° to its shortest bond (to O)", "isotope": "25Mg", "quadrupole_coupling_size_MHz": 0.881, "highest_NQR_line_MHz": 0.255}, "H1": {"Vzz_1e21_V_per_m2": 2.53, "asymmetry": 0.18, "isotope": "2H", "quadrupole_coupling_size_MHz": 0.175, "highest_NQR_line_MHz": 0.139}, "H2": {"Vzz_1e21_V_per_m2": 3.75, "asymmetry": 0.1, "isotope": "2H", "quadrupole_coupling_size_MHz": 0.259, "highest_NQR_line_MHz": 0.201}, "H3": {"Vzz_1e21_V_per_m2": 3.84, "asymmetry": 0.09, "isotope": "2H", "quadrupole_coupling_size_MHz": 0.265, "highest_NQR_line_MHz": 0.205}, "H4": {"Vzz_1e21_V_per_m2": 2.44, "asymmetry": 0.18, "isotope": "2H", "quadrupole_coupling_size_MHz": 0.169, "highest_NQR_line_MHz": 0.134}, "S1": {"Vzz_1e21_V_per_m2": 4.35, "asymmetry": 0.07, "isotope": "33S", "quadrupole_coupling_size_MHz": 7.3, "highest_NQR_line_MHz": 3.65}, "S2": {"Vzz_1e21_V_per_m2": 3.6, "asymmetry": 0.14, "isotope": "33S", "quadrupole_coupling_size_MHz": 6.04, "highest_NQR_line_MHz": 3.03}, "O1": {"Vzz_1e21_V_per_m2": 13.4, "asymmetry": 0.12, "isotope": "17O", "quadrupole_coupling_size_MHz": 8.28, "highest_NQR_line_MHz": 2.48}, "O2": {"Vzz_1e21_V_per_m2": 14.4, "asymmetry": 0.95, "isotope": "17O", "quadrupole_coupling_size_MHz": 8.94, "highest_NQR_line_MHz": 2.39}, "O3": {"Vzz_1e21_V_per_m2": 13.4, "asymmetry": 0.17, "isotope": "17O", "quadrupole_coupling_size_MHz": 8.31, "highest_NQR_line_MHz": 2.48}, "O4": {"Vzz_1e21_V_per_m2": 13.6, "asymmetry": 0.08, "isotope": "17O", "quadrupole_coupling_size_MHz": 8.41, "highest_NQR_line_MHz": 2.52}, "O5": {"Vzz_1e21_V_per_m2": -12.7, "asymmetry": 0.86, "isotope": "17O", "quadrupole_coupling_size_MHz": 7.86, "highest_NQR_line_MHz": 2.13}, "O6": {"Vzz_1e21_V_per_m2": 13.4, "asymmetry": 0.14, "isotope": "17O", "quadrupole_coupling_size_MHz": 8.3, "highest_NQR_line_MHz": 2.48}, "O7": {"Vzz_1e21_V_per_m2": 13.6, "asymmetry": 0.09, "isotope": "17O", "quadrupole_coupling_size_MHz": 8.4, "highest_NQR_line_MHz": 2.52}, "O8": {"Vzz_1e21_V_per_m2": 13.5, "asymmetry": 0.1, "isotope": "17O", "quadrupole_coupling_size_MHz": 8.37, "highest_NQR_line_MHz": 2.51}, "O9": {"Vzz_1e21_V_per_m2": 15.0, "asymmetry": 0.86, "isotope": "17O", "quadrupole_coupling_size_MHz": 9.26, "highest_NQR_line_MHz": 2.5}}}, "ground_state": {"method": "r²SCAN+rVV10", "program": "dft", "energy_above_hull_meV_per_atom": 0, "magnetic_order": "none"}, "notes_on_the_results": {"notes": ["Where the asymmetry is near 1, Vzz's sign and axis say little.", "The remaining notes are on the crystal's structure and ground state.", "Learned potentials relaxed some other structures of this formula and put them higher, and DFT didn't calculate them, so one may still be lower."]}, "run_times": {"this_property": ["r²SCAN+rVV10 single point with electric field gradients (64 atoms, 64 k-points): 21 s on 16 vCPUs (AMD EPYC)."]}}